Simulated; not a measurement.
{"formula": "Ba3SnTeS4", "space_group": "Cmcm", "property": "point defect", "of": {"defect": "Te on S's site", "site": ["S", "8f", 0, 0.1068, 0.5475]}, "method": {"name": "r²SCAN+rVV10 supercell at one k-point, searched from several starting structures in PBEsol, corrected for its size, and set against HSE06's band edges", "program": "VASP 6.6.1, with our DFT code for the band edges and the permittivity, and pydefect 0.10.1 for the correction"}, "notes": ["Charges from +2 to −2 were calculated, in a supercell of 54 atoms whose images lie 9.8 Å apart. There, at one mean-value k-point, away from Γ, VASP relaxed 17 defect structures with PBEsol, and then, with r²SCAN+rVV10, the best at each charge that the defect held. A relaxation stops, often at its first step in the second functional, once it is predicted to gain under 4 meV more in the first or 8 meV in the second, and that gain is counted. One that runs out of steps may have up to 50 meV left. The size correction (after Kumagai and Oba) uses a static permittivity of 13 to 27 by axis. Of two sites it is on the one that is lowest at a charge of 0, by 0.01 eV in PBEsol. Its other charges were started only there, and on another site its levels may differ.", "An electron that might trap itself beside it wasn't sought. Only the nearest neighbours are listed, so longer bonds may be left out.", "The remaining notes are on the crystal's structure and ground state.", "The gap in r²SCAN+rVV10 is typically 20 to 30% too narrow, by our tests.", "With spin–orbit coupling a gap in r²SCAN+rVV10 is usually too narrow, so it needn't be nearer the real one than the gap without."], "caution": "Some of these results are doubtful; see the notes after them.", "structure": {"cell": {"a": 6.968, "b": 16.442, "c": 9.795}, "sites": [["Ba", "4c", 0, 0.0498, 0.25], ["Ba", "8f", 0, 0.3456, 0.0164], ["Sn", "4c", 0, 0.8162, 0.25], ["Te", "4c", 0, 0.504, 0.25], ["S", "8f", 0, 0.1068, 0.5475], ["S", "8g", 0.2264, 0.2313, 0.25]], "relaxed_in": "r²SCAN+rVV10", "starting_structure": "a calculated one from the Open Quantum Materials Database"}, "values": {"stable_charges": null, "transition_levels": null, "formation_energy_with_fermi_level_at_valence_band_top_eV": null, "formation_energy_with_fermi_level_in_mid_gap_eV": null}, "ground_state": {"method": "r²SCAN+rVV10", "program": "our DFT code", "energy_above_hull_meV_per_atom": 10, "magnetic_order": "none"}, "notes_on_the_results": {"notes": ["The band edges are HSE06's, by our DFT code, 2.8 eV apart. Aligned by the mean electrostatic potential, HSE06's valence-band top lies 0.31 eV below r²SCAN+rVV10's, and its conduction-band bottom 0.21 eV above r²SCAN+rVV10's, whose gap is 2.23 eV with the supercell's settings. These values leave out spin–orbit coupling, which narrows the ground state's gap by 0.13 eV. Unless it is said below, a deep level stays put while those edges move, so its depth changes by that edge's shift.", "The defect's levels aren't settled, since at a charge of +2 the whole cell rearranged. Started from the same rearrangement, the perfect supercell gains nothing that matters in PBEsol, so the rearrangement is the defect's own, and reaches too far for this cell.", "The study goes on without counting those runs of the defect, so none of the numbers below is settled. That leaves no calculated state at a charge of +2, though one there may be stable. It may lie far lower, so any formation energy below may be far too high, and any charge beyond those that were calculated is a guess. As the Fermi level rises through the gap, the defect's charge goes from +1 to 0, then −2. (+1/0) lies 0.49 eV above the valence-band top and 2.26 eV below the conduction-band bottom: its hole traps itself on a single Te (one with 6 Ba neighbours). That comes from the closed shell's own orbital, counted from the band edge, which avoids the self-interaction that spreads such a carrier. This level moves with that edge, so HSE06's shift is no part of its depth. This study doesn't try the perfect crystal, which may trap a hole as deeply by itself. (0/−2) lies 2.29 eV above the valence-band top and 0.47 eV below the conduction-band bottom. It takes more than one electron at once (negative U), and there the charge −1 lies 0.26 eV higher.", "At a charge of 0, it has 1 Sn at 2.64 Å and 5 Ba at 3.20 to 3.73 Å, where S had 1 Sn at 2.35 Å and 4 Ba at 3.06 to 3.58 Å. At a charge of −2, it has 1 Sn at 2.85 Å and 5 Ba at 3.36 to 3.62 Å, where S had 1 Sn at 2.35 Å and 4 Ba at 3.06 to 3.58 Å, and one S atom has moved 1.3 Å off its site. At a charge of +1 the defect has the trapped hole. 60% of its orbital is on one Te, with 17% on one S nearby. The Te's 6 bonds to Ba, of 3.46 to 3.61 Å, lengthen by between 0.05 and 0.29 Å. Farther out, one S at 4.20 Å moves most, by 0.71 Å inwards.", "Formation energy, not settled: 0.70 eV with the Fermi level in mid-gap (0.21 eV at the valence-band top and −0.23 eV at the conduction-band bottom), under the conditions of growth that favour the defect most, with chemical potentials, counted from the elements at 0 K, of 0.00 eV for Te and −0.62 eV for S, in equilibrium with solid BaS from the Materials Project, solid Ba₇Sn₃S₁₃ from the Materials Project and solid Ba₂SnTe₂S₂ (structure by analogy). Where the energy is below zero, the defect would form until it had moved the Fermi level. These energies put the crystal 10 meV per atom above its competing phases of other formulas, which is within the functional's error, so it is taken as level with them, which narrows the chemical potentials' range or fixes them.", "At a charge of −2 the defect can capture a hole from the valence-band top, which frees 2.03 eV. Its luminescence isn't settled, since its levels aren't, so these numbers are only for information. The atoms then move, by 7.5 amu^½ Å in mass-weighted distance, and give 0.85 eV to phonons, so the emission peaks at 1.18 eV. Of that relaxation, 0.21 eV is the correction for the cell's size, mostly for the ions' polarisation beyond it. The motion and its forces are only those within the cell. By the forces that set off that motion, the phonons' mean energy is 20 meV, and so the Huang–Rhys factor is 43. That makes the band 0.30 eV wide at half its height in the cold, and 0.51 eV at 300 K. The two states' parabolas cross 0.41 eV up, which is the classical barrier to capture without light. Any error in HSE06's gap passes into these energies. This capture is at the level (−1/−2), 2.03 eV above the valence-band top and 0.72 eV below the conduction-band bottom. That isn't among the levels above, since the state at a charge of −1 misses being stable by 0.26 eV where it comes nearest. In that state, with one unpaired electron and 80% of the atoms' spin on one Sn and two S, it has 1 Sn at 2.76 Å and 5 Ba at 3.28 to 3.63 Å, where S had 1 Sn at 2.35 Å and 4 Ba at 3.06 to 3.58 Å, and one S atom has moved 1.0 Å off its site.", "At a charge of +2 and −2 at least one starting structure didn't settle, or rearranged the whole cell, and is left out.", "These further numbers aren't settled. A state at a charge of +2 isn't counted, since the whole cell rearranged. If it is counted, then by r²SCAN+rVV10's own states, at +2, 0, −1 and −2, without the trapped one, (+2/0) lies 0.44 eV above the valence-band top."], "on_the_method": {"known_error": "This sort of defect wasn't checked systematically, but donors' levels deeper than 0.1 eV were 0.4 eV from measured ones on average, and anion vacancies' 0.6 eV; formation energies were 0.5 eV off for Schottky and Frenkel pairs, nearly all in halides, and a like calculation of neutral oxygen vacancies was 0.8 eV off."}}, "run_times": {"this_property": ["Our DFT code, r²SCAN single point, 2 runs (18 atoms): 21 s (72 k-points) and 22 s (24 k-points) on 4 vCPUs (AMD EPYC).", "Our DFT code, r²SCAN single point with band energies (18 atoms, 24 k-points, bands at 49 k-points): 18 s on 16 vCPUs (AMD EPYC).", "Our DFT code, r²SCAN single point with band energies (18 atoms, 24 k-points, bands at 8 k-points): 21 s on 4 vCPUs (AMD EPYC).", "Our DFT code, HSE06 single point (18 atoms, 32 k-points): 1.9 min on 32 vCPUs (Intel Xeon).", "Our DFT code, r²SCAN single point with band energies (18 atoms, 45 k-points, bands at 4 k-points): 22 s on 4 vCPUs (Intel Xeon).", "Our DFT code, r²SCAN DFPT Γ-point phonons, permittivity and Born charges with their ground state (18 atoms, 36 k-points, further k-points of its own for the field's response): 56 s on 16 vCPUs (AMD EPYC).", "Our DFT code, r²SCAN DFPT Γ-point phonons with their ground state (18 atoms, 120 k-points): 73 s on 16 vCPUs (AMD EPYC).", "pydefect, finite-size charge corrections, 24 runs: 2 to 8 s each on 4 vCPUs, summing to 85 s.", "Its runs, timed or not, include those on the perfect crystal, and any on an element, but not those behind its hull of competing phases."]}}